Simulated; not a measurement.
{"formula": "GdPdBi", "space_group": "F-43m", "property": "relaxed structure and ground state", "method": {"name": "BLYP", "program": "dft", "in_general": "The crystal is relaxed with density functional theory in a plane-wave PAW code, using BLYP, a GGA functional, with spin. DFT starts from a learned potential's guess (PET-MAD or PET-OMat) where that lies near the starting structure, and from the starting structure too where the guess goes far. A few collinear magnetic orders are tried wherever a moment survives, and the relaxation keeps the starting symmetry unless such an order lowers it. All this is at 0 K, for perfectly ordered crystals, without zero-point energy, spin–orbit coupling, a Hubbard U or long-range dispersion forces."}, "caution": "Some of these results are doubtful; see the notes after them.", "structure": {"cell": {"a": 6.913}, "sites": [["Gd", "4a", 0, 0, 0], ["Pd", "4c", 0.25, 0.25, 0.25], ["Bi", "4b", 0.5, 0.5, 0.5]], "relaxed_in": "BLYP", "starting_structure": "a calculated one from the Materials Project", "before_relaxation": {"space_group": "F-43m", "cell": {"a": 6.736}, "sites": [["Gd", "4a", 0, 0, 0], ["Pd", "4c", 0.25, 0.25, 0.25], ["Bi", "4b", 0.5, 0.5, 0.5]]}}, "values": {"volume_Å3_per_atom": 27.53, "density_g_per_cm3": 9.5, "formation_energy_eV_per_atom": -0.956, "band_gap_eV": 0.0, "magnetic_order": "antiferromagnetic", "net_spin_moment_μB_per_formula_unit": 0.0, "largest_atomic_spin_moment_μB": 6.93}, "notes_on_the_results": {"notes": ["Relaxed GdPdBi: space group F-43m, 3 atoms in the primitive cell, 27.53 Å³ per atom, 9.50 g/cm³", "Neighbours: Gd has 4 Pd at 2.99 Å and 6 Bi at 3.46 Å. Pd has 4 Gd at 2.99 Å and 4 Bi at 2.99 Å. Bi has 4 Pd at 2.99 Å and 6 Gd at 3.46 Å.", "Formation energy: −0.956 eV per atom, from hcp Gd (space group P6_3/mmc, antiferromagnetic in BLYP, unlike the real metal), fcc Pd (space group Fm-3m, ferromagnetic in BLYP, unlike the real metal) and rhombohedral Bi (space group R-3m).", "Magnetism: undecided, since the lowest states are too close to rank with confidence. One has a net moment of 7.0 μB per formula unit, and the results here are for another, which is antiferromagnetic, with no net moment. Spins are opposed in half of the Gd–Gd pairs at 4.89 Å and in all at 6.91 Å. The spins form alternating (111) layers, 4.0 Å apart. The moments within atomic spheres, whose radii are about 0.4 of each atom's shortest bond and so grow with it, are Gd ±6.93 μB.", "This is the lowest state found from four collinear starts. On the structure relaxed from parallel spins, rougher runs with fewer k-points give the states these energies in meV per Gd, by the share of Gd–Gd pairs that are opposed: this order (half at 4.89 Å and all at 6.91 Å), −3.3; 2/3 at 4.89 Å and 1/3 at 6.91 Å, −1.6; 2/3 at 4.89 Å and none at 6.91 Å, 0.0; parallel, 0. With the full k-points, and relaxed only where that promised a gain, this state lies 2.7 meV per Gd below parallel spins. This order promised next to none, so its structure is the one to which the parallel start relaxed.", "Band gap (BLYP): none, or under 0.05 eV, as the valence and conduction bands touch or nearly do. The density of states at the Fermi level, averaged over about 0.1 eV, is 0.10 per eV per atom."]}, "run_times": {"this_calculation": ["BLYP single point, 7 runs (spin-polarised): from 3 s (3 atoms, 8×8×8 k-mesh, light settings) to 35 s (12 atoms, 128 k-points, light settings) on 4 vCPUs (AMD EPYC), summing to 1.7 min.", "BLYP single point (6 atoms, 1,372 k-points, spin-polarised): 10 s on 16 vCPUs (AMD EPYC).", "BLYP relaxation, 2 runs (3 atoms, spin-polarised): 6 s (8×8×8 k-mesh, 5 steps) and 27 s (14×14×14 k-mesh, 2 steps) on 4 vCPUs (AMD EPYC).", "BLYP single point with band energies, 3 runs (6 atoms, 1,372 k-points, spin-polarised): from 23 s (bands at 154 k-points) to 42 s (bands at 522 k-points) on 16 vCPUs, summing to 94 s.", "Together these used 37 vCPU-minutes."]}}